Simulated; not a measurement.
{"formula": "ScPd", "space_group": "Pm-3m", "property": "optical response and colour of a metal", "method": {"name": "r²SCAN", "program": "dft", "known_error": "In our tests on 21 metals, its reflectance near 633 nm missed the measured one by 4 percentage points in the median, but by 19 to 28 in copper, TiN and AuAl₂, and in an earlier test by 38 in VN."}, "notes": ["The spectrum is that of independent particles, without local fields or spin–orbit coupling. The free electrons' damping isn't calculated, but taken as 0.1 eV. The transitions between bands are smeared by 0.1 eV, and their lifetimes, which would smooth peaks and dips, are left out.", "A reflectance is a flat surface's at normal incidence, and the colour is that of its mirror reflection in daylight. They and ε are means over polarisations. The film is free-standing and has that mean ε, and the sunlight is AM1.5G. The sphere is far smaller than the wavelength, and a value for a range is a mean over photon energy. The dip is the lowest clear local minimum from 390 to 750 nm, and its place is only rough.", "The lowest plasmon is taken as the first energy at which ε₁ rises through zero with an ε₂ under 2, or under 5 if that zero is sharp. The strongest peak of energy loss can lie far higher. Over 8 eV ε₁ often grazes zero, so the plasmon can be many eV wide, and another zero could have counted. Its energy hasn't been tested against measurement."], "caution": "The crystal's structure or ground state is in some doubt; see the notes after the results.", "structure": {"cell": {"a": 3.294}, "sites": [["Sc", "1a", 0, 0, 0], ["Pd", "1b", 0.5, 0.5, 0.5]], "relaxed_in": "r²SCAN", "starting_structure": "a measured one from the Crystallography Open Database"}, "values": {"unscreened_plasma_energy_of_free_electrons_eV": 6.77, "lowest_plasmon_eV": 10.72, "interband_onset_eV": null, "reflectance_percent": {"450 nm": 21, "550 nm": 41, "633 nm": 60, "650 nm": 63}, "permittivity_at_633_nm": {"ε1": -5.1, "ε2": 5.3}, "dip_in_reflectance": {"wavelength_nm": 440, "reflectance_percent": 19}, "interband_ε2": {"0.5 eV": 2.0, "0.75 eV": 6.3, "1 eV": 16, "1.25 eV": 9.4, "1.5 eV": 6.2, "2 eV": 4.6, "3 eV": 4.2, "5 eV": 14}, "plasmonic_quality_−ε1/ε2_at_633_nm": 0.98, "colour_CIELAB": {"L*": 71, "a*": 9, "b*": 27, "C*": 29}, "sunlight_absorbed_by_an_opaque_piece_percent": 37, "daylight_through_a_10_nm_film_percent": 60, "absorption_of_a_small_sphere_in_water_um2_per_um3": {"400 to 700 nm": 32, "700 to 1350 nm": 6.2}, "mean_interband_ε2_from_800_to_2500_nm": 8.8}, "ground_state": {"method": "r²SCAN", "program": "dft", "energy_above_hull_meV_per_atom": 0, "magnetic_order": "none"}, "notes_on_the_results": {"notes": ["The mean ε₁ first rises through zero at 2.45 eV, but with an ε₂ of 4.5 that is too damped to count as a plasmon. With such a loss a zero counts only if its width is under a fifth of its energy, and this one's is 1.00 eV. The lowest zero that is sharp, or has little loss, is the plasmon at 10.72 eV.", "Up to 8 eV, the mean ε₂ of the transitions between bands has local peaks of 16 at 1.0 eV, 19 at 4.7 eV and 4.9 at 7.4 eV. It is already over 1 at 0.3 eV, the lowest energy that is looked at, so no onset is given. A clear window, in which it stays under 1 just above the plasmon, is looked for only where the plasmon lies under 5 eV.", "Between 0.5 and 5 eV, a small sphere of it in water absorbs with its most prominent peak at 2.09 eV, where its cross-section for each volume is 45 μm² per μm³ and ε is −3.2 + 5.0i. The sphere's plasmon needs ε₁ near −3.5 and a small ε₂.", "The remaining notes are on the crystal's structure and ground state.", "Learned potentials relaxed some other structures of this formula and put them higher, and DFT didn't calculate them, so one may still be lower."]}, "run_times": {"this_property": ["r²SCAN single point with independent-particle optics (2 atoms, 13×13×13 k-mesh, 22 empty bands): 41 s on 4 vCPUs (Intel Xeon)."]}}